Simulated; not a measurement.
{"formula": "C12H20N4O2", "space_group": "P-1", "property": "electric field gradients and quadrupole couplings", "method": {"name": "r²SCAN+rVV10", "program": "dft", "known_error": "In our tests on 74 crystals, 83 quadrupole couplings of various elements lay typically 10% from the measured ones, and within 25% four times in five, though small ones can be far off."}, "notes": ["The gradients are for atoms at rest. Vzz is the tensor's principal value of largest size. A coupling is the size of eQVzz/h, for the isotope's tabulated quadrupole moment Q (Stone, IAEA, INDC(NDS)-0833, 2021). A site's number counts its element's sites in the structure's order.", "Our tests had no ²H, and no ¹⁴N in a molecule. Where water or a CH₃, NH₃ or NH₄ group turns, a measured coupling is an average, and can be far smaller.", "The remaining notes are on the crystal's structure and ground state.", "In a crystal of molecules, the gap in r²SCAN+rVV10 was typically 35 to 45% narrower than by G₀W₀ in our tests."], "caution": "Some of these results are doubtful; see the notes after them.", "structure": {"cell": {"a": 6.147, "b": 8.994, "c": 10.992, "alpha": 86.6, "beta": 86.95, "gamma": 88.41}, "sites": [["C", "2i", 0.007, 0.1171, 0.1379], ["C", "2i", 0.0175, 0.4783, 0.785], ["C", "2i", 0.0619, 0.7789, 0.9651], ["C", "2i", 0.1912, 0.9697, 0.809], ["C", "2i", 0.189, 0.869, 0.4024], ["C", "2i", 0.2527, 0.6151, 0.5], ["C", "2i", 0.2819, 0.6492, 0.0876], ["C", "2i", 0.2819, 0.752, 0.9881], ["C", "2i", 0.3363, 0.7724, 0.4829], ["C", "2i", 0.4278, 0.792, 0.6956], ["C", "2i", 0.4295, 0.2204, 0.568], ["C", "2i", 0.4672, 0.8157, 0.9115], ["H", "2i", 0.0229, 0.8718, 0.4427], ["H", "2i", 0.0764, 0.1782, 0.2094], ["H", "2i", 0.0976, 0.4146, 0.713], ["H", "2i", 0.1346, 0.5515, 0.8207], ["H", "2i", 0.1136, 0.4526, 0.2529], ["H", "2i", 0.0804, 0.6176, 0.5302], ["H", "2i", 0.1323, 0.0367, 0.1076], ["H", "2i", 0.1572, 0.0252, 0.7217], ["H", "2i", 0.1883, 0.8226, 0.3128], ["H", "2i", 0.2304, 0.0554, 0.8704], ["H", "2i", 0.247, 0.9829, 0.39], ["H", "2i", 0.2705, 0.5615, 0.4134], ["H", "2i", 0.345, 0.5491, 0.5666], ["H", "2i", 0.3212, 0.293, 0.515], ["H", "2i", 0.3749, 0.106, 0.5685], ["H", "2i", 0.4439, 0.4912, 0.1947], ["H", "2i", 0.4242, 0.2539, 0.6621], ["H", "2i", 0.3982, 0.3841, 0.8913], ["H", "2i", 0.403, 0.2666, 0.105], ["H", "2i", 0.4586, 0.0917, 0.0466], ["O", "2i", 0.3113, 0.843, 0.6013], ["O", "2i", 0.4384, 0.3123, 0.3077], ["N", "2i", 0.0697, 0.3016, 0.9578], ["N", "2i", 0.0699, 0.6198, 0.1173], ["N", "2i", 0.3848, 0.8726, 0.7951], ["N", "2i", 0.4543, 0.594, 0.1514]], "relaxed_in": "r²SCAN+rVV10", "starting_structure": "a measured one from the Crystallography Open Database"}, "values": {"sites": {"C1": {"Vzz_1e21_V_per_m2": 0.59, "asymmetry": 0.92}, "C2": {"Vzz_1e21_V_per_m2": 3.18, "asymmetry": 0.09}, "C3": {"Vzz_1e21_V_per_m2": 1.59, "asymmetry": 0.88}, "C4": {"Vzz_1e21_V_per_m2": 3.18, "asymmetry": 0.44}, "C5": {"Vzz_1e21_V_per_m2": 0.6, "asymmetry": 0.14}, "C6": {"Vzz_1e21_V_per_m2": 0.73, "asymmetry": 0.53}, "C7": {"Vzz_1e21_V_per_m2": -1.96, "asymmetry": 0.24}, "C8": {"Vzz_1e21_V_per_m2": 0.45, "asymmetry": 0.27}, "C9": {"Vzz_1e21_V_per_m2": 5.1, "asymmetry": 0.01}, "C10": {"Vzz_1e21_V_per_m2": -2.2, "asymmetry": 0.94}, "C11": {"Vzz_1e21_V_per_m2": 0.9, "asymmetry": 0.3}, "C12": {"Vzz_1e21_V_per_m2": 2.98, "asymmetry": 0.38}, "H1": {"Vzz_1e21_V_per_m2": 2.8, "asymmetry": 0.03, "isotope": "2H", "quadrupole_coupling_size_MHz": 0.193, "highest_NQR_line_MHz": 0.147}, "H2": {"Vzz_1e21_V_per_m2": 2.68, "asymmetry": 0.02, "isotope": "2H", "quadrupole_coupling_size_MHz": 0.185, "highest_NQR_line_MHz": 0.14}, "H3": {"Vzz_1e21_V_per_m2": 2.73, "asymmetry": 0.07, "isotope": "2H", "quadrupole_coupling_size_MHz": 0.189, "highest_NQR_line_MHz": 0.145}, "H4": {"Vzz_1e21_V_per_m2": 2.71, "asymmetry": 0.06, "isotope": "2H", "quadrupole_coupling_size_MHz": 0.188, "highest_NQR_line_MHz": 0.144}, "H5": {"Vzz_1e21_V_per_m2": 2.7, "asymmetry": 0.09, "isotope": "2H", "quadrupole_coupling_size_MHz": 0.187, "highest_NQR_line_MHz": 0.144}, "H6": {"Vzz_1e21_V_per_m2": 2.79, "asymmetry": 0.03, "isotope": "2H", "quadrupole_coupling_size_MHz": 0.193, "highest_NQR_line_MHz": 0.146}, "H7": {"Vzz_1e21_V_per_m2": 2.73, "asymmetry": 0.02, "isotope": "2H", "quadrupole_coupling_size_MHz": 0.189, "highest_NQR_line_MHz": 0.142}, "H8": {"Vzz_1e21_V_per_m2": 2.83, "asymmetry": 0.06, "isotope": "2H", "quadrupole_coupling_size_MHz": 0.195, "highest_NQR_line_MHz": 0.149}, "H9": {"Vzz_1e21_V_per_m2": 2.78, "asymmetry": 0.03, "isotope": "2H", "quadrupole_coupling_size_MHz": 0.192, "highest_NQR_line_MHz": 0.145}, "H10": {"Vzz_1e21_V_per_m2": 2.64, "asymmetry": 0.06, "isotope": "2H", "quadrupole_coupling_size_MHz": 0.182, "highest_NQR_line_MHz": 0.139}, "H11": {"Vzz_1e21_V_per_m2": 2.79, "asymmetry": 0.03, "isotope": "2H", "quadrupole_coupling_size_MHz": 0.193, "highest_NQR_line_MHz": 0.146}, "H12": {"Vzz_1e21_V_per_m2": 2.8, "asymmetry": 0.03, "isotope": "2H", "quadrupole_coupling_size_MHz": 0.193, "highest_NQR_line_MHz": 0.146}, "H13": {"Vzz_1e21_V_per_m2": 2.82, "asymmetry": 0.01, "isotope": "2H", "quadrupole_coupling_size_MHz": 0.195, "highest_NQR_line_MHz": 0.147}, "H14": {"Vzz_1e21_V_per_m2": 2.84, "asymmetry": 0.03, "isotope": "2H", "quadrupole_coupling_size_MHz": 0.196, "highest_NQR_line_MHz": 0.148}, "H15": {"Vzz_1e21_V_per_m2": 2.75, "asymmetry": 0.04, "isotope": "2H", "quadrupole_coupling_size_MHz": 0.19, "highest_NQR_line_MHz": 0.144}, "H16": {"Vzz_1e21_V_per_m2": 3.32, "asymmetry": 0.19, "isotope": "2H", "quadrupole_coupling_size_MHz": 0.23, "highest_NQR_line_MHz": 0.183}, "H17": {"Vzz_1e21_V_per_m2": 2.71, "asymmetry": 0.03, "isotope": "2H", "quadrupole_coupling_size_MHz": 0.187, "highest_NQR_line_MHz": 0.142}, "H18": {"Vzz_1e21_V_per_m2": 3.32, "asymmetry": 0.2, "isotope": "2H", "quadrupole_coupling_size_MHz": 0.229, "highest_NQR_line_MHz": 0.184}, "H19": {"Vzz_1e21_V_per_m2": 2.71, "asymmetry": 0.04, "isotope": "2H", "quadrupole_coupling_size_MHz": 0.187, "highest_NQR_line_MHz": 0.142}, "H20": {"Vzz_1e21_V_per_m2": 2.69, "asymmetry": 0.05, "isotope": "2H", "quadrupole_coupling_size_MHz": 0.186, "highest_NQR_line_MHz": 0.142}, "O1": {"Vzz_1e21_V_per_m2": 16.4, "asymmetry": 0.44, "isotope": "17O", "quadrupole_coupling_size_MHz": 10.2, "highest_NQR_line_MHz": 2.94}, "O2": {"Vzz_1e21_V_per_m2": -13.1, "asymmetry": 0.63, "isotope": "17O", "quadrupole_coupling_size_MHz": 8.14, "highest_NQR_line_MHz": 2.29}, "N1": {"Vzz_1e21_V_per_m2": 9.1, "asymmetry": 0.5, "Vzz_axis": "at 58° to its shortest bond (to C)", "isotope": "14N", "quadrupole_coupling_size_MHz": 4.5, "highest_NQR_line_MHz": 3.94}, "N2": {"Vzz_1e21_V_per_m2": -9.07, "asymmetry": 0.31, "Vzz_axis": "at 88° to its shortest bond (to C)", "isotope": "14N", "quadrupole_coupling_size_MHz": 4.48, "highest_NQR_line_MHz": 3.71}, "N3": {"Vzz_1e21_V_per_m2": -9.8, "asymmetry": 0.09, "Vzz_axis": "at 82° to its shortest bond (to C)", "isotope": "14N", "quadrupole_coupling_size_MHz": 4.85, "highest_NQR_line_MHz": 3.74}, "N4": {"Vzz_1e21_V_per_m2": -8.89, "asymmetry": 0.32, "Vzz_axis": "at 77° to the line to its nearest atom, an H", "isotope": "14N", "quadrupole_coupling_size_MHz": 4.39, "highest_NQR_line_MHz": 3.65}}}, "ground_state": {"method": "r²SCAN+rVV10", "program": "dft", "energy_above_hull_meV_per_atom": 146, "magnetic_order": "none"}, "notes_on_the_results": {"notes": ["By Löwdin's projections, N1's p orbital along the axis of Vzz holds 0.97 electrons, and the two across it 1.44 each on average; N2's p orbital along the axis of Vzz holds 1.54 electrons, and the two across it 1.12 each on average; N3's p orbital along the axis of Vzz holds 1.62 electrons, and the two across it 1.17 each on average. These counts move charge from anions to cations, so they compare only between sites with like neighbours, and to about 0.03 electron. In our tests such counts followed large changes of a gradient, but not always those of about 10%.", "Where the asymmetry is near 1, Vzz's sign and axis say little.", "The remaining notes are on the crystal's structure and ground state.", "Its volume ends 8% smaller than in the measured structure from which it began. The calculation leaves out thermal and zero-point expansion."]}, "run_times": {"this_property": ["r²SCAN+rVV10 single point with electric field gradients (76 atoms, 72 k-points): 23 s on 16 vCPUs (Intel Xeon).", "r²SCAN+rVV10 single point (76 atoms, 72 k-points): 28 s on 16 vCPUs (AMD EPYC).", "Together these used 14 vCPU-minutes."]}}